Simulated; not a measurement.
{"formula": "CsMgScI6", "space_group": "P312", "property": "band gap", "method": {"name": "HSE06, without phonons or spin–orbit coupling, but for the values that name the coupling", "program": "dft", "known_error": "In our tests on 150 semiconductors to which it gave 1 to 4 eV, HSE06 missed the measured gap by 0.3 eV on average, and was up to about 1 eV too narrow in ionic ones."}, "notes": ["The change that spin–orbit coupling makes to the gap is from HSE06 made self-consistent with it.", "In our tests on 16 gaps under 4 eV, HSE06 with the coupling was 0.2 eV narrower than measured on average, and it can be 1 eV narrower in an ionic crystal."], "values": {"band_gap_eV": 3.52, "gap_type": "direct", "valence_top_at": "Γ", "conduction_bottom_at": "Γ", "least_direct_gap_eV": 3.52, "band_gap_with_spin_orbit_eV": 3.15, "least_direct_gap_with_spin_orbit_eV": 3.15}, "structure": {"cell": {"a": 7.42, "c": 8.654}, "sites": [["Cs", "1a", 0, 0, 0], ["Mg", "1d", "1/3", "2/3", 0.5], ["Sc", "1f", "2/3", "1/3", 0.5], ["I", "6l", 0.3633, 0.0025, 0.3075]], "relaxed_in": "r²SCAN+rVV10", "starting_structure": "a calculated one from the Alexandria database"}, "ground_state": {"method": "r²SCAN+rVV10", "program": "dft", "energy_above_hull_meV_per_atom": 59, "band_gap_eV": 2.73, "band_gap_with_spin_orbit_eV": 2.4, "magnetic_order": "none"}, "run_times": {"this_property": ["HSE06 single point with band energies (9 atoms, 3×3×3 k-mesh, bands at 4 k-points): 80 s on 16 vCPUs (Intel Xeon).", "HSE06 single point (9 atoms, 12 k-points): 16 s on 16 vCPUs (Intel Xeon).", "HSE06+SOC single point (9 atoms, 12 k-points): 66 s on 16 vCPUs (Intel Xeon).", "Together these used 43 vCPU-minutes."]}}